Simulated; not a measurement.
{"property": "energy of a planar fault", "host": "GaP", "host_structure": "zinc-blende", "fault": "intrinsic stacking fault on (1 1 1)", "condition": "2×10²⁰ free electrons per cm³", "series": ["The intrinsic stacking fault on (1 1 1) in zinc-blende GaP, by free carriers"], "definition": "The energy is the excess over the perfect crystal, for each unit of the fault's area. The carriers have a uniform background of opposite charge in place of dopants, in the neutral crystal's lattice. The smearing weakens their binding, and a deep level can draw only on the carriers of this short cell.", "method": "r²SCAN, with plane waves and PAW, in a periodic cell of 28 atoms with no vacuum, and one fault in its 44 Å. The stacking defines the structure, so none was searched for. The atoms and the cell relaxed along the normal, keeping the threefold symmetry. The plane waves faded out smoothly about a cutoff of 360 eV, with Gaussian smearing of 0.1 eV, and energies are taken to zero width. It was relaxed on 13×13×1 k-points, and its energy is on 26×26×2. The DFT code's search for lower electronic states ran on each final structure, and included magnetic ones. HSE06, PBEsol and LDA repeated it as single points on r²SCAN's structures, at 300, 300 and 300 eV. The structures were scaled by 0.998 for PBEsol and 0.989 for LDA, which brings the pure host to that functional's own volume. HSE06 took the coarser mesh, and its energies add r²SCAN's change from that to the finer one. There is no spin–orbit coupling, and no vibration or temperature. Neighbours are listed out to 2.88 Å, or to 1.22 times the nearest one's distance if that is more.", "known_errors": "Against measured intrinsic, I2 and single Shockley faults in 20 semiconductors, the median error was 10% (6 mJ/m²) in r²SCAN, 11% in HSE06, 18% in PBEsol and 29% in LDA. r²SCAN missed by a factor of 1.7 to 4.6 in ZnO, where it was low, and in GaN, InN, BeO, ZnS and ZnSe, where it was high. Other stackings' energies weren't checked. Cells half as long again moved 14 faults' energies by 1.2 mJ/m² (0.5%) on average, and at most by 9 (2.5%). The effect of strain or of carriers hasn't been checked against measurements.", "fault_energy_mJ_per_m2": {"r2SCAN": 44.3, "HSE06": 38.5, "PBEsol": 36.0, "LDA": 39.3}, "agreement": "The methods agree on the sign. They span 8.3, or 21% of their mean size.", "at_the_fault_r2SCAN": {"energy_for_each_cell_of_the_plane_meV": 35.6, "area_of_that_cell_ang2": 12.87, "on_the_coarser_mesh_mJ_per_m2": 41.8, "expansion_along_the_normal_ang": 0.03, "layers_by_cubic_or_hexagonal_stacking": "cccccchhcccccc", "nearest_inequivalent_atoms": [{"element": "P", "height_ang": -3.56, "stacking": "cubic", "neighbours_ang": "4 Ga at 2.361", "bader_charge_e": -0.93}, {"element": "Ga", "height_ang": -2.77, "stacking": "hexagonal", "neighbours_ang": "3 P at 2.362, 1 P at 2.370", "bader_charge_e": 0.92}, {"element": "P", "height_ang": -0.4, "stacking": "hexagonal", "neighbours_ang": "3 Ga at 2.363, 1 Ga at 2.370", "bader_charge_e": -0.93}, {"element": "Ga", "height_ang": 0.39, "stacking": "hexagonal", "neighbours_ang": "3 P at 2.363, 1 P at 2.373", "bader_charge_e": 0.92}, {"element": "P", "height_ang": 2.77, "stacking": "hexagonal", "neighbours_ang": "3 Ga at 2.361, 1 Ga at 2.373", "bader_charge_e": -0.93}, {"element": "Ga", "height_ang": 3.55, "stacking": "cubic", "neighbours_ang": "4 P at 2.361", "bader_charge_e": 0.92}]}, "perfect_crystal_r2SCAN": {"space_group": "F-43m (216)", "unstrained_cell_to_which_the_indices_refer": {"a_ang": 5.452, "b_ang": 5.452, "c_ang": 5.452, "alpha": 90.0, "beta": 90.0, "gamma": 90.0}, "bulk_modulus_at_fixed_shape_and_sites_GPa": 88, "unstrained_gap_eV": 1.85, "atoms": [{"element": "P", "neighbours_ang": "4 Ga at 2.361", "bader_charge_e": -0.93}, {"element": "Ga", "neighbours_ang": "4 P at 2.361", "bader_charge_e": 0.92}]}, "structure_r2SCAN": {"space_group": "P3m1 (156)", "cell_ang": [[3.855, 0.0, 0.0], [1.928, 3.339, 0.0], [0.0, 0.0, 44.098]], "atoms_ang": ["Ga 0.000 0.000 -0.015", "P 0.000 0.000 2.346", "Ga 3.855 2.226 3.133", "P 3.855 2.226 5.493", "Ga 1.928 1.113 6.281", "P 1.928 1.113 8.641", "Ga 0.000 0.000 9.429", "P 0.000 0.000 11.789", "Ga 3.855 2.226 12.577", "P 3.855 2.226 14.937", "Ga 1.928 1.113 15.724", "P 1.928 1.113 18.082", "Ga 0.000 0.000 18.875", "P 0.000 0.000 21.244", "Ga 1.928 1.113 22.036", "P 1.928 1.113 24.409", "Ga 0.000 0.000 25.197", "P 0.000 0.000 27.558", "Ga 3.855 2.226 28.343", "P 3.855 2.226 30.705", "Ga 1.928 1.113 31.491", "P 1.928 1.113 33.853", "Ga 0.000 0.000 34.639", "P 0.000 0.000 37.000", "Ga 3.855 2.226 37.787", "P 3.855 2.226 40.148", "Ga 1.928 1.113 40.935", "P 1.928 1.113 43.296"]}, "run_times": ["r²SCAN relaxation of the perfect crystal, in the DFT code (2 atoms): 7 s on 8 vCPUs (AMD EPYC).", "r²SCAN relaxation of a fault, with single points of it and of the perfect crystal, in the DFT code (28 atoms): 306 s on 16 vCPUs (AMD EPYC).", "HSE06 single points on r²SCAN's structures, in the DFT code (28 atoms): 1,239 s on 16 vCPUs (Intel Xeon).", "PBEsol search for the perfect crystal's volume, in the DFT code (2 atoms): 5 s on 8 vCPUs (AMD EPYC).", "PBEsol single points on r²SCAN's structures, in the DFT code (28 atoms): 346 s on 16 vCPUs (AMD EPYC 9755).", "LDA search for the perfect crystal's volume, in the DFT code (2 atoms): 5 s on 8 vCPUs (AMD EPYC).", "LDA single points on r²SCAN's structures, in the DFT code (28 atoms): 169 s on 16 vCPUs (AMD EPYC)."]}